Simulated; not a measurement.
{"formula": "MgAl2TeO6", "space_group": "C2/c", "property": "band gap", "method": {"name": "HSE06, without phonons or spin–orbit coupling, but for the values that name the coupling", "program": "dft"}, "notes": ["HSE06's band edges were sought on its k-mesh, at points where the ground state's bands lie at or near their edges, and where its own levels pointed to a narrower gap. So a place that symmetry doesn't fix is usually taken from those bands, and is only rough.", "The change that spin–orbit coupling makes to the gap is from HSE06 made self-consistent with it.", "Coordinates of k are in the reciprocal axes of the conventional cell."], "structure": {"cell": {"a": 10.083, "b": 8.618, "c": 5.475, "beta": 104.35}, "sites": [["Mg", "4e", 0, 0.0938, 0.25], ["Al", "8f", 0.2089, 0.405, 0.2597], ["Te", "4e", 0, 0.7186, 0.25], ["O", "8f", 0.1047, 0.1087, 0.6469], ["O", "8f", 0.1198, 0.2398, 0.1125], ["O", "8f", 0.1653, 0.4454, 0.54]], "relaxed_in": "r²SCAN", "starting_structure": "a calculated one from the Alexandria database"}, "values": {"band_gap_eV": 4.52, "gap_type": "indirect", "valence_top_at": "near k = (0.49, 0, 0.24)", "conduction_bottom_at": "zone-boundary point k = (1, 0, 0)", "least_direct_gap_eV": 4.58, "least_direct_gap_at": "zone-boundary point k = (1, 0, 0)", "band_gap_with_spin_orbit_eV": 4.48, "least_direct_gap_with_spin_orbit_eV": 4.54}, "ground_state": {"method": "r²SCAN", "program": "dft", "energy_above_hull_meV_per_atom": 72, "band_gap_eV": 3.72, "band_gap_with_spin_orbit_eV": 3.67, "magnetic_order": "none"}, "notes_on_the_results": {"on_the_method": {"known_error": "In our tests on crystals other than halides to which it gave 4 to 6 eV, HSE06 missed 14 measured band gaps by 0.4 eV on average, nearly always too narrow, and 28 edges of absorption by as much, either way."}}, "run_times": {"this_property": ["HSE06 single point with band energies, 2 runs (20 atoms): 18 s (18 k-points, bands at 2 k-points) and 23 s (30 k-points, bands at 6 k-points) on 16 vCPUs (AMD EPYC).", "HSE06+SOC single point with band energies (20 atoms, 18 k-points, bands at 2 k-points): 1.7 min on 16 vCPUs (AMD EPYC).", "Together these used 39 vCPU-minutes."]}}